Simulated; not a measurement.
{"formula": "Sc3BrCl7", "space_group": "Cm", "property": "magnetic ground state among collinear orders", "method": {"name": "r²SCAN+rVV10", "program": "dft", "known_error": "On oxides and halides that come out as metals without a U in our tests, it told rightly whether a magnet has a net moment or is an antiferromagnet in 25 of 44, and gave moments to 32 of 38 that have no magnetic order. Its competing phases and elements may have used any of our builds. Put on one zero, their energies agreed within 0.13 meV per atom in nine of ten, but about one magnetic run in fifty ended in another state."}, "notes": ["The moments are spins alone, and a site's is that within a sphere whose radius is about 0.4 of its atom's shortest bond.", "A label such as Sc1 counts that element's sites, in the structure's order.", "The polarisation is averaged over about 0.1 eV.", "Without a U, r²SCAN+rVV10 can turn an insulating oxide or halide with moments into a metal.", "r²SCAN+rVV10 can give a metal moments that are too large, or that the real one lacks, and can choose the wrong order."], "caution": "Some of these results are doubtful; see the notes after them.", "structure": {"cell": {"a": 12.696, "b": 7.35, "c": 8.586, "beta": 136.11}, "sites": [["Sc", "2a", 0, 0, 0], ["Sc", "4b", 0.2494, 0.2488, 1.0023], ["Br", "2a", 0.6957, 0, 0.7205], ["Cl", "2a", 0.2141, 0, 0.7712], ["Cl", "2a", 0.2884, 0, 0.2531], ["Cl", "2a", 0.7858, 0, 0.2329], ["Cl", "4b", 0.0261, 0.2394, 0.2323], ["Cl", "4b", 0.4722, 0.2594, 0.7678]], "relaxed_in": "r²SCAN+rVV10", "starting_structure": "a calculated one from the Alexandria database"}, "values": {"magnetic_order": "ferromagnetic", "kind_of_order_is_decided_in_this_method": false, "net_moment_μB_per_formula_unit": 1.0, "magnetisation_T": 0.042, "site_moments_μB": {"Sc1": 0.22, "Sc2": 0.21}, "spin_polarisation_at_fermi_level_percent": 100, "whole_band_gap_of_the_insulating_spin_eV": 3.9, "list_of_orders": [{"order": "parallel spins", "energy_meV_per_magnetic_atom": 0}, {"order": "spins opposed in all of the Sc2–Sc2 pairs at 5.95 Å, none at 6.35 Å and none of the Sc1–Sc2 pairs at 6.36 Å", "energy_meV_per_magnetic_atom": 0.3}, {"order": "spins opposed in all of the Sc2–Sc2 pairs at 5.95 Å and all at 6.35 Å (0.2 μB on only 2/3 of the Sc)", "energy_meV_per_magnetic_atom": 14.2}]}, "ground_state": {"method": "r²SCAN+rVV10", "program": "dft", "energy_above_hull_meV_per_atom": 21}, "notes_on_the_results": {"notes": ["By their coarse meshes of k-points, the list's energies can be several meV off.", "The magnetic order is undecided, since the lowest states are too close to rank with confidence. One of them has opposed spins and no net moment, and the values are for another.", "This is the lowest state found from 16 collinear starts. The list's distances and energies, per Sc, are from rougher runs with fewer k-points, on the structure relaxed from parallel spins. With the full k-points, and relaxed only where that promised a gain, the best other state lies 0.1 meV per Sc higher. The list leaves out further states, from +17.3 up.", "The ground state's Fermi level lies about 0.2 eV above a gap of about 3.5 eV, with 1 electron between them for every 11 atoms. It is a half-metal, with its gap in the minority spin."]}}